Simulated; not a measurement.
{"film": "MoSi2", "face": "tetragonal MoSi₂(112)", "precursor": "MoF5", "co_reactants": ["SiH3Cl"], "about": "A calculated cycle of thermal atomic layer deposition (ALD), in growth on one face of the film itself, so it says nothing of nucleation on another material. Its values are calculated, and use a measurement only where they say so. The precursor and the process may never have been tried, and volatility wasn't calculated. * marks an adsorbed species, (g) a gas and (s) a solid. Formulas show which atoms are joined, and no multiple bonds.", "caveat": "In rev-vdW-DF2's tests of this slab with Cl, CO and an adatom, a finer k-mesh than the energies' moved an energy of adsorption by up to 0.02 eV (1.8%), a wider cell (where the site was the same) by 0.03 eV (2.3%), and more held layers by 0.09 eV (7.4%), where the percentages are of those energies' mean size. Its outer atoms shift off their symmetric places, in patterns that lie within 0.02 eV a cell of one another. The film is taken to be this form of the crystal, though it may grow in another, or be amorphous.", "series": ["Thermal ALD on tetragonal MoSi₂(112) with SiH3Cl, in which the metal's precursor changes", "Thermal ALD on tetragonal MoSi₂(112) from MoF5, in which the co-reactant changes", "Thermal ALD from MoF5 and SiH3Cl, in which the film or its face changes"], "conditions": "MoF5 at 10 Pa for 2 s, then SiH3Cl at 100 Pa for 10 s, each followed by 5 s in vacuum. Single MoF5 units are in equilibrium with larger molecules, which are taken to land as such units with no barrier.", "method": {"slab": "The slab was cut from the crystal at rev-vdW-DF2's lattice (a = 3.215, c = 7.867 Å), and is 8.3 Å thick, with its lowest 57% of atoms held and Si outermost. In rev-vdW-DF2 it had the lowest surface energy of 19 endings of 9 low-index faces that aren't polar, each in its smallest cell, at chemical potentials midway between those of the film's equilibria with its two neighbouring solids.", "dft": "Plane-wave PAW DFT in our DFT code. Each adsorbed fragment and each step was calculated alone on a slab about 11 to 14 Å wide. Learned potentials proposed poses and paths, and rev-vdW-DF2 gave the structures and the adsorbates' harmonic vibrations. r²SCAN+rVV10, optB88-vdW and RPBE are single points on those. optB88-vdW is close kin to rev-vdW-DF2, so their agreement shows little. RPBE has no dispersion, and can leave a molecule unbound on those structures, which acts as a false barrier to its landing, so its kinetics means little for bulky precursors.", "network": "The steps were listed by rule: the loss of each ligand, the scissions of small fragments, chosen transfers of H and of ligands, and the ways to volatile products. A step outside that list may be faster. A metal complex or silane that any of our cycles doses is taken only in the pose in which it lands, even where a step makes it on the face. Some have a form that is lower by 0.2 to about 2 eV, so such a step can be far too slow.", "rates": "Harmonic transition-state theory, on the adsorbates' own modes less a saddle's lowest, with those under 50 cm⁻¹ raised to that, and ideal gases with their full entropy. There's no tunnelling, and equivalent paths count once. Diffusion and a molecule's landing in its adsorbed state are assumed to have no barrier. An atom joins or leaves a solid, with no barrier, as a bare adatom. On a flat face a lone one usually lies well above the solid, so the last ligand may leave more easily at a real step or island. A metal atom can also do so with one of the face's O, as at a kink, and in a further run with one halogen. Either can give etching, which may or may not be real. Where DFT's layers of a compound film's own elements, or of Al or Zn, gather into islands, atoms also pass straight between those and the solids, which can speed etching as well as growth, though a step's values are a lone adatom's. Other atoms first have to leave theirs.", "simulation": "Our own mean-field rate equations, with 15 sites a nm² and nothing fitted to measurements, ran from the clean face for up to 100 cycles. Residues can go on building up for thousands, so even a growth that isn't marked as still changing may later fall, or stop. By-products never return, one with a metal, Si or B but no C or H leaves no faster than its vapour pressure in that functional allows (where it isn't also a reactant, and the calculated solids and 100 Pa of O2 can make it up; RPBE's is often many powers of ten above the others', and can give false etching), and the face keeps its structure. In a cycle, residues stay on top and block the face, and a solid that their chemical potentials favour is only noted. The precursor was also run by itself, on the steps that all its cycles on this face share, and once more with its metal's carbides, nitrides, oxides and phosphides free to grow and one atomic layer of the film within reach. Any carbon of its own can also become graphite, with no barrier, in a third such run, and in no other. In those three its own O, and its N except on a nitride, are crowded as its other fragments are. No other solid has a surface of its own, so the model can miss the growth of an oxide that ends a real window. The cycles ended sooner only where they repeated exactly, or were very slow to integrate. Any others are marked as still changing if their deposit varied by over 5% plus 0.005 atoms a nm² in the last 30, unless they swing. A swing's mean can depend on the time steps. The metal and each calculated compound of the film's two elements can grow, with no barrier to nucleation or to mixing, though a bare metal atom reaches a compound only through its pure solid, and one atomic layer of the earlier film can react in each cycle, or in the whole of a reactant's run by itself. Many windows rest on that depth. Si or B that nothing takes up stays adsorbed, so its dose limits itself by assumption. Bare foreign adatoms that are under 1e-20 a site name no solid, unless the face also holds islands of them, or bare carbon chains.", "crowding": "A fragment's binding weakens as in DFT's layers of it, or of one with the same two or more atoms other than H, and steeply beyond the densest, which a small cell can make too sharp for a large ligand. Any other, and NH3, is raised by the layer's spreading pressure times its van der Waals footprint, and if it's volatile by at most its binding. Any attraction in DFT's layers is left out, unless single atoms gather into islands. A gas with a calculated vapour pressure counts as volatile above 1e-4 Pa, a sharp switch that can itself start or stop the growth. Only this cycle's own layers lend their curves, so another cycle on this face may crowd the same fragment differently. A molecule that may lie on top of the layer takes almost no room, so one that evaporates slowly can pile up past a layer. A metal complex's saddle is raised as its reactants are, and any other by the mean of its two sides. There are no hydrogen bonds between unlike species, so NH3 and H2O are hindered too much. In 5678 of our rev-vdW-DF2 calculations of a fragment or a saddle in a layer of another, made after this rule was chosen, the mean rise was 0.52 eV, and 0.80 eV by this rule, whose mean error was 0.50 eV (77% of the rises' mean size). 40% of those layers were of O, CO, Cl or F, and 75% on pure metals. A full layer can jam, since a step's products need their whole size in it, which can give a false lack of growth. Growth can be very sensitive to those sizes: making one residue 7% smaller cut one cycle's a hundredfold, and giving fragments that differ only in H their own sizes, in place of one, moved some onsets by over 200 K, in several functionals alike. The model also assumes that H crowds only H, that bare metal atoms crowd only each other, that a co-reactant's own O, N, halogen, Si, B, Al or Zn species crowd only each other (but for O beside a halide or oxide precursor), and that all the rest crowd each other. In DFT's layers those groups do crowd each other. The assumption stands in for a real layer's defects and for reactions on top of it, so the groups' amounts can add up to more than a real face holds. One further run has a single group."}, "checks_against_measurements": ["This model missed our pass mark against published processes (70% of each outcome right, and temperatures within 50 K, better than guessing their median and 75% in order). So did an earlier version, whose cases guided its changes. It ran at its own doses, on flat faces, and is fitted to no case, but wasn't built blind to any. Growth counted, self-limited or not, at any temperature that the paper tried, unless one foreign solid stayed favoured. The figures are rev-vdW-DF2's. Its new cases are too few for a pass. Of 6 processes that grew the metal, it grew it in 3, but all of those are just old cases with one more dose. In 6 that grew an oxide or a nitride, it grew no metal, but nothing else either. For 7 precursors, its temperatures of decomposition were a mean 219 K from the published ones (42% of the absolute temperature; +162 K with its sign), or 120 K (23%; +40 K) if their carbon can become graphite, against 85 K for guessing their median. Many of the published ones are only upper bounds, and one is disputed. On the old cases, which are no test of the changes, it grew the metal in 19 of the 24 that did (RPBE in 4, and rev-vdW-DF2 in 2 if every adsorbate crowds every other), and wrongly in 3 of the 11 that didn't. It was off by 78 K (16%; +58 K) in 18 lowest reported temperatures of growth, against 47 K for guessing, and by 267 K (50%; +255 K) in 8 of decomposition, or 126 K (24%; +37 K) with graphite, against 86 K. Temperatures outside 50 to 650 °C count as those ends, and without graphite 9 of the 15 precursors didn't decompose below 650 °C. Most of the processes that grew the metal burn the ligands of Ru, Rh or Ir, and none confirms the model's growth from a chloride, or of a silicide or an aluminide.", "Against the tabulated enthalpies of 26 whole reactions of 12 precursors (halides, carbonyls and RuO₄), for each molecule of precursor, the mean absolute error was 1.57 eV (47% of the mean size) in rev-vdW-DF2, 1.59 (47%) in r²SCAN+rVV10, 1.94 (57%) in optB88-vdW and 1.76 (52%) in RPBE. Every one was too far uphill in every method, so the methods' spread doesn't show this error. VASP repeated three of them in all but RPBE, and was a further 0.05 to 0.36 eV uphill (2% to 13% of the error). In rev-vdW-DF2, 93 differences between them of over 0.3 eV (5.1 on average) were 15% off, and 95% had the right sign. So rev-vdW-DF2 missed our pass mark (0.5 eV and 15%). For 3 that burn two precursors' ligands, the mean absolute error was 5.53 eV (8.9% of the mean size) in rev-vdW-DF2, 4.46 (7.1%) in r²SCAN+rVV10, 5.67 (9.1%) in optB88-vdW and 4.88 (7.8%) in RPBE. So rev-vdW-DF2 missed our pass mark (the same).", "Against 15 barriers of small molecules on Ru, Rh, Ir and NiAl, derived from measurements (three are those of functionals that match molecular beams, one of them RPBE), the mean absolute error was 0.41 eV (46% of the mean size) in rev-vdW-DF2, 0.50 (55%) in r²SCAN+rVV10, 0.35 (39%) in optB88-vdW and 0.16 (18%) in RPBE. On average rev-vdW-DF2 put the 7 from the gas 0.56 eV (77%) too low, the 5 splittings on the surface 0.29 eV (31%) too low and the 3 recombinations 0.28 eV (22%) too high. In rev-vdW-DF2, 29 differences between them of over 0.2 eV (0.87 on average) were 58% off, and 86% had the right sign. So rev-vdW-DF2 missed our pass mark (0.2 eV and 25%, with differences under 50% off and 85% right in sign). RPBE met it. Trends between faces are barely tested. No measured case had a halogen, a precursor or a large ligand, or was on Mo or a silicide.", "Against 9 binding energies of H, O and small molecules on Ru, Rh and Ir, derived from measurements, the mean absolute error was 0.33 eV (29% of the mean size) in rev-vdW-DF2, 0.49 (43%) in r²SCAN+rVV10, 0.33 (29%) in optB88-vdW and 0.29 (25%) in RPBE. In rev-vdW-DF2, all of them were too strong. RPBE's error is mostly that of NH₃ and two alkanes, which it binds too weakly or not at all. In rev-vdW-DF2, 7 differences between them of over 0.2 eV (0.61 on average) were 25% off, and 100% had the right sign. So rev-vdW-DF2 missed our pass mark (0.2 eV and 25%, with differences under 50% off and 85% right in sign). Trends between faces are barely tested. No measured case had a halogen, a precursor or a large ligand, or was on Mo or a compound."], "this_network": {"fragments": 50, "steps": {"with a saddle": 60, "with no saddle on their lowest proposed path": 5, "with an estimated top": 3, "dropped, since a fragment of theirs falls apart by itself": 2}, "layers": 9}, "how_steps_are_given": "Each functional's list is the reaction energy and the barrier (electronic, in eV), and log10 of the rate constant per second at 200, 300 and 400 °C. All are for the bare face, and count from reactants that lie apart, so crowding changes them. A rate is the constant times each reactant's coverage, and a landing's is for one site at its dose's pressure. The bonds and the prefactor are rev-vdW-DF2's, and the prefactor goes with the electronic barrier at 300 °C. The lists of fastest steps rank only scissions, chosen transfers and desorption, and not additions or most other reverse steps, which may be faster.", "cycle": {"simulation": "rev-vdW-DF2's at 50 °C", "outcome": "unlimited growth, off the film's composition", "its last cycle's balance for each Mo atom, to two figures, without traces but with side reactions, which an endless supply of gas can make huge": "1.1 [MoF5]2(g) + 3.7 MoF5(g) → Mo(s) + 5 MoF6(g)", "doubt": "For its gases to leave at 50 °C, the model's crowding has to weaken their binding: MoF6's by at least 1.4 eV. On a real face they may stay, or react in another way.", "route": "One closed route along that cycle's net flows, for one unit of Mo. Others run beside it, so its net reaction needn't be the balance. On balance this route takes up no SiH3Cl.", "net": {"reaction": "3 [MoF5]2(g) → Mo(s) + 5 MoF6(g)", "electronic energy, and free energy at 200, 300 and 400 °C with each gas at 1 bar, in eV": {"rev-vdW-DF2": [-0.24, -1.09, -1.23, -1.37], "r²SCAN+rVV10": [1.46, 0.62, 0.47, 0.33], "optB88-vdW": [0.3, -0.54, -0.69, -0.83], "RPBE": [-0.28, -1.12, -1.27, -1.41]}, "agreement": "The functionals disagree on the sign at 300 °C, where they differ by up to 1.74 eV, or 190% of its mean size.", "by_other_methods": {"about": "Enthalpy at 298 K, partly from measurement. The gases and the solid's free atoms are in each method, in Gaussians, with rev-vdW-DF2's vibrations. The atoms condense by their elements' measured enthalpies of sublimation (CRC Handbook, 2000), and a compound forms from its elements in rev-vdW-DF2. It has no spin–orbit coupling, whose lowering of a heavy atom would put deposition further downhill. No rate or simulation uses it. Against the tabulated enthalpies of 12 reductions of gaseous halides and oxides by H₂, the mean absolute error was 0.46 eV (20% of the mean size) in ωB97M-V, 0.55 (23%) in ωB97M(2) and 0.35 (15%) in CCSD(T). So ωB97M-V missed our pass mark (0.5 eV and 15%). On the 26 reactions by which the slabs' methods were checked, the mean absolute error was 0.72 eV (21% of the mean size) in ωB97M-V, 0.85 (25%) in ωB97M(2) and 0.32 (9.4%) in CCSD(T). On the 3 that burn ligands, the mean absolute error was 1.68 eV (2.7% of the mean size) in ωB97M-V, 1.68 (2.7%) in ωB97M(2) and 0.32 (2.1%) in CCSD(T) (on the 1 that gave a value). No scored case had Rh or Ir.", "enthalpy_at_25_°C_eV": {"CCSD(T)": 2.92, "ωB97M-V": 3.06, "ωB97M(2)": 2.49}}}, "doses": [{"dose": "MoF5", "sum": "3 [MoF5]2(g) → Mo(s) + 5 MoF6(g)", "steps": [{"step": "[MoF5]2(g) → 2 MoF5*", "times": "3", "rev-vdW-DF2": [-4.43, 0.0, 0.2, -1.7, -3.0], "r²SCAN+rVV10": [-5.47, 0.0, 2.9, 0.8, -0.9], "optB88-vdW": [-4.58, 0.0, 1.1, -0.9, -2.3], "RPBE": [-3.0, 0.0, -6.3, -7.0, -7.5]}, {"step": "MoF5* → MoF4* + F*", "note": "In DFT further bonds parted beyond its top.", "rev-vdW-DF2": [-0.96, 0.16, 10.9, 11.2, 11.4], "r²SCAN+rVV10": [-0.97, 0.27, 9.8, 10.3, 10.6], "optB88-vdW": [-0.94, 0.16, 10.9, 11.2, 11.4], "RPBE": [-1.08, 0.19, 10.5, 10.9, 11.1], "bonds_at_the_saddle": "Mo–F 2.96 Å", "log10_prefactor": 12.6}, {"step": "MoF4* → MoF3* + F*", "rev-vdW-DF2": [-1.14, 0.09, 11.4, 11.6, 11.7], "r²SCAN+rVV10": [-0.86, 0.23, 9.9, 10.3, 10.6], "optB88-vdW": [-1.03, 0.1, 11.3, 11.5, 11.6], "RPBE": [-1.03, 0.24, 9.8, 10.3, 10.6], "bonds_at_the_saddle": "Mo–F 2.27 Å", "log10_prefactor": 12.3}, {"step": "MoF3* → MoF2* + F*", "note": "In DFT further bonds parted beyond its top.", "rev-vdW-DF2": [-0.35, 0.06, 12.3, 12.5, 12.5], "r²SCAN+rVV10": [-0.31, 0.1, 12.0, 12.1, 12.3], "optB88-vdW": [-0.5, 0.04, 12.5, 12.6, 12.7], "RPBE": [-0.39, 0.02, 12.8, 12.8, 12.8], "bonds_at_the_saddle": "Mo–F 2.65 Å", "log10_prefactor": 13.0}, {"step": "MoF2* → MoF* + F*", "note": "Its lowest proposed path had no saddle. Any further barrier is the height of a pose on that path over the lowest one.", "rev-vdW-DF2": [-2.16, 0.0, 13.0, 13.1, 13.1], "r²SCAN+rVV10": [-2.35, 0.0, 13.0, 13.1, 13.1], "optB88-vdW": [-2.0, 0.0, 13.0, 13.1, 13.1], "RPBE": [-2.42, 0.0, 13.0, 13.1, 13.1], "log10_prefactor": 13.1}, {"step": "MoF* → Mo* + F*", "rev-vdW-DF2": [0.08, 0.64, 5.5, 6.7, 7.5], "r²SCAN+rVV10": [0.02, 0.63, 5.7, 6.8, 7.6], "optB88-vdW": [0.08, 0.65, 5.4, 6.6, 7.4], "RPBE": [0.11, 0.72, 4.7, 6.0, 6.9], "bonds_at_the_saddle": "Mo–F 2.05 Å", "log10_prefactor": 12.3}, {"step": "MoF5* + F* → MoF6*", "times": "5", "rev-vdW-DF2": [1.19, -2.5, 0.3, 2.4], "r²SCAN+rVV10": [1.44, 1.87, -6.2, -2.7, -0.2], "optB88-vdW": [1.14, 1.49, -2.1, 0.6, 2.6], "RPBE": [0.88, 1.28, 0.1, 2.5, 4.2], "bonds_at_the_saddle": "Mo–F 3.31 Å", "log10_prefactor": 13.8}, {"step": "MoF6* → MoF6(g)", "times": "5", "rev-vdW-DF2": [2.46, 2.46, -10.7, -6.3, -3.2], "r²SCAN+rVV10": [3.16, 3.16, -18.1, -12.4, -8.4], "optB88-vdW": [2.69, 2.69, -13.1, -8.3, -4.9], "RPBE": [1.92, 1.92, -4.9, -1.5, 0.8], "log10_prefactor": 15.3}, {"step": "Mo* → Mo(s)", "reaction_energy_eV": {"rev-vdW-DF2": -0.7, "r²SCAN+rVV10": -0.64, "optB88-vdW": -0.71, "RPBE": -0.48}}]}]}, "competing_reactions": {"fastest_steps_of_each_reactant_and_ligand": {"MoF5*": [{"step": "MoF5* → MoF4* + F*", "values": "as above"}, {"step": "MoF5* + Si* → MoF4* + SiF*", "note": "In DFT further bonds parted beyond its top.", "rev-vdW-DF2": [-0.33, 7.4, 8.5, 9.2], "r²SCAN+rVV10": [-0.37, 0.97, 3.0, 4.8, 6.1], "optB88-vdW": [-0.29, 0.57, 7.3, 8.3, 9.1], "RPBE": [-0.42, 0.65, 6.4, 7.6, 8.5], "bonds_at_the_saddle": "Mo–F 2.06 Å, F–Si 2.10 Å", "log10_prefactor": 13.3}, {"step": "MoF5* + SiH3* → MoF4* + SiH3F*", "note": "Its lowest proposed path had no saddle. Any further barrier is the height of a pose on that path over the lowest one. In DFT further bonds parted beyond its top.", "rev-vdW-DF2": [0.16, 0.47, 6.8, 7.6, 8.2], "r²SCAN+rVV10": [0.3, 0.84, 2.8, 4.3, 5.4], "optB88-vdW": [0.18, 0.62, 5.1, 6.3, 7.0], "RPBE": [0.08, 0.67, 4.6, 5.8, 6.7], "log10_prefactor": 11.7}, {"step": "MoF5* → MoF5(g)", "rev-vdW-DF2": [2.75, 2.75, -10.2, -5.3, -1.9], "r²SCAN+rVV10": [3.41, 3.41, -17.3, -11.1, -6.8], "optB88-vdW": [2.87, 2.87, -11.5, -6.4, -2.8], "RPBE": [1.73, 1.73, 0.6, 3.7, 5.8], "log10_prefactor": 18.9}], "SiH3Cl*": [{"step": "SiH3Cl* → SiH3Cl(g)", "rev-vdW-DF2": [0.34, 0.34, 11.9, 12.3, 12.6], "r²SCAN+rVV10": [0.35, 0.35, 11.8, 12.2, 12.5], "optB88-vdW": [0.4, 0.4, 11.3, 11.8, 12.1], "RPBE": [-0.14, 0.0, 13.0, 13.1, 13.1], "log10_prefactor": 15.3}, {"step": "SiH3Cl* → SiH2Cl* + H*", "rev-vdW-DF2": [-1.08, 0.33, 8.6, 9.1, 9.4], "r²SCAN+rVV10": [-1.24, 0.36, 8.3, 8.8, 9.2], "optB88-vdW": [-1.08, 0.41, 7.7, 8.3, 8.8], "RPBE": [-1.09, 0.34, 8.5, 8.9, 9.3], "bonds_at_the_saddle": "Si–H 1.61 Å", "log10_prefactor": 12.0}, {"step": "SiH3Cl* → SiH3* + Cl*", "rev-vdW-DF2": [-1.19, 0.34, 7.9, 8.5, 8.9], "r²SCAN+rVV10": [-1.32, 0.41, 7.2, 7.9, 8.4], "optB88-vdW": [-1.19, 0.41, 7.2, 7.9, 8.4], "RPBE": [-1.22, 0.52, 6.0, 6.9, 7.6], "bonds_at_the_saddle": "Si–Cl 2.28 Å", "log10_prefactor": 11.5}]}, "the_precursor_alone": {"about": "One dose and purge of the precursor on the clean face at 400 °C, in rev-vdW-DF2's simulation.", "gases_given_off_less_taken_up_per_nm2": {"MoF5(g)": -7600, "MoF6(g)": 3900, "MoF4(g)": 3600, "SiF4(g)": 7.9, "MoF3(g)": 0.17}, "left_on_each_nm2": {"F*": 13}, "one_of_its_routes": "MoF5(g) → 1/2 MoF6(g) + 1/2 MoF4(g)", "steps": [{"step": "MoF5(g) → MoF5*", "rev-vdW-DF2": [-2.75, 0.0, 3.8, 3.7, 3.7], "r²SCAN+rVV10": [-3.41, 0.0, 3.6, 3.7, 3.7], "optB88-vdW": [-2.87, 0.0, 3.8, 3.7, 3.7], "RPBE": [-1.73, 0.0, 3.8, 3.7, 3.7]}, {"step": "MoF5* → MoF4* + F*", "times": "1/2", "values": "as above"}, {"step": "MoF5* + F* → MoF6*", "times": "1/2", "values": "as above"}, {"step": "MoF6* → MoF6(g)", "times": "1/2", "values": "as above"}, {"step": "MoF4* → MoF4(g)", "times": "1/2", "rev-vdW-DF2": [2.98, 2.98, -12.3, -7.0, -3.2], "r²SCAN+rVV10": [3.36, 3.36, -16.3, -10.3, -6.1], "optB88-vdW": [3.02, 3.02, -12.7, -7.3, -3.5], "RPBE": [1.91, 1.91, -0.9, 2.4, 4.8], "log10_prefactor": 19.2}]}, "by_thermodynamics": {"about": "Each reactant's most favourable overall reaction by itself or with the film, whatever its rate, among the calculated solids and this network's gases, by rev-vdW-DF2's free energy at 300 °C.", "MoF5": {"reaction": "1.321 MoSi2(s) + MoF5(g) → 0.4643 Mo5Si3(s) + 5/4 SiF4(g)", "electronic energy, and free energy at 200, 300 and 400 °C with each gas at 1 bar, in eV": {"rev-vdW-DF2": [-5.12, -5.05, -5.04, -5.03], "r²SCAN+rVV10": [-5.42, -5.34, -5.33, -5.32], "optB88-vdW": [-5.24, -5.17, -5.16, -5.15], "RPBE": [-4.7, -4.63, -4.62, -4.61]}, "agreement": "The functionals agree on the sign at 300 °C, where they differ by up to 0.71 eV, or 14% of its mean size."}, "SiH3Cl": {"reaction": "SiH3Cl(g) → 3/4 Si(s) + 1/4 SiCl4(g) + 3/2 H2(g)", "electronic energy, and free energy at 200, 300 and 400 °C with each gas at 1 bar, in eV": {"rev-vdW-DF2": [-0.21, -0.53, -0.59, -0.65], "r²SCAN+rVV10": [-0.18, -0.5, -0.56, -0.62], "optB88-vdW": [-0.17, -0.5, -0.56, -0.62], "RPBE": [-0.01, -0.33, -0.39, -0.45]}, "agreement": "The functionals agree on the sign at 300 °C, where they differ by up to 0.20 eV, or 38% of its mean size."}}, "decomposition_in_the_gas": {"method": "Single points in Gaussian bases in our DFT code, on PBE0-D3(BJ) structures, for the single steps that a search with the learned potential OrbMol-v2 found likeliest. Saddles have transition-state theory's rates, and bonds that break without one a ceiling, from rejoining at every collision. The rates are for 10 Pa of the vapour in 100 Pa of N2, and are forward ones alone, so less is lost where the products rejoin. Surfaces, chains and routes of several steps aren't counted, and can be far faster. Against 5 measured rates of silanes' and aluminium alkyls' eliminations at high pressure, the rates were off by a mean factor of 18.1 in ωB97M-V, 19.8 in PBE0-D3(BJ) and 86.0 in r²SCAN-D4. As free-energy barriers, in ωB97M-V, 8 differences between them of over 0.2 eV (0.68 on average) were 29% off, and 100% had the right sign. So ωB97M-V missed our pass mark (tenfold, with differences under 50% off and 85% right in sign). No transition metal's rate was checked, nor the slowing at low pressure. These rates aren't in the simulation.", "MoF5": {"fastest_at_400_°C": "MoF5 → MoF4 + F", "log10 of a ceiling on the calculated channels' forward rate per second at 200, 300 and 400 °C": {"ωB97M-V": [-25.5, -18.1, -12.9], "PBE0-D3(BJ)": [-25.1, -17.8, -12.7], "r²SCAN-D4": [-29.7, -21.5, -15.8], "ωB97M(2)": [-26.7, -18.9, -13.6], "CCSD(T)": [-25.3, -17.9, -12.8]}, "notes_on_the_results": {"doubts": ["The splitting of Mo2F10 or Mo3F15 isn't counted as decomposition. In ωB97M-V, 0.483% of the formula units in 10 Pa are single MoF5 at 100 °C, and 100% at 400 °C. The total lacks their reactions with each other, and the oligomers' own channels."]}}, "SiH3Cl": {"fastest_at_400_°C": "SiH3Cl → SiHCl + H2", "log10 of the calculated channels' forward rate per second at 200, 300 and 400 °C": {"ωB97M-V": [-16.1, -11.2, -7.7], "PBE0-D3(BJ)": [-14.9, -10.2, -6.9], "r²SCAN-D4": [-14.4, -9.8, -6.6], "ωB97M(2)": [-17.2, -12.1, -8.5], "CCSD(T)": [-16.5, -11.5, -8.0]}}}}, "simulated_growth": {"about": "Simulated every 25 °C. Growth is the metal's atoms a nm² in the last cycle, and counts from 0.15. It's unlimited, as in chemical vapour deposition, if it's over 30 or if a dose of the precursor by itself still deposits over a quarter as much after 200 to 1,900 s of it, on the shared steps, which lack any traps or routes that this cycle's add. That deposit may then still be changing, by tenfold or more. What one reactant deposits otherwise is named at about that share, and etching is a net loss of the metal. Such rates assume an endless supply of gas. Self-limited growth needn't be saturated, since the cycle may clear the residues that stop a reactant by itself. A window is where growth is self-limited, the metal's share of the deposit is within 9 at.% of the film's, the precursor doesn't go on depositing with its residues, and no foreign solid is named. One is named only if it's favoured at the end of every dose (in unlimited growth, of the precursor's), among the elements and the incomplete set of compounds, nearly all binary, that were calculated. The face also has to hold over one atom a nm² of each of its foreign elements, even if only in whole ligands, so a solid may be favoured within a window too. Of several, the one that gains most for each of its atoms is named, though another may be more stable. Where the cycles swing, and no solid passes that test in all of them, one that passes it in over half of them is named. All four functionals put every checked deposition from a halide, a carbonyl or RuO4 too far uphill, by about half of its enthalpy's mean size, so a lack of growth, or etching, may be false even where they agree.", "doubt": "Any metal from the precursor by itself grows at this compound face's rates, though it would soon cover the face, so such growth may be false. MoF4 leaves as fast as its vapour pressure in the model allows at 100 to 175 °C in rev-vdW-DF2; 200 to 275 °C in r²SCAN+rVV10; 150 to 275 °C in optB88-vdW. That rate is an upper bound, and the pressure can be several powers of ten off, so any etching, onset or end of growth there is unsure. Growth counts as self-limited at 525 to 650 °C in rev-vdW-DF2; 425 to 650 °C in r²SCAN+rVV10; 425 to 650 °C in optB88-vdW, though it's unlimited at a lower temperature. Only thresholds tell the two apart, so it may still rise in step with the dose. At 450 °C in optB88-vdW the cycles don't settle, but swing, and their mean is given. Such swings need the model's uniform layer, and may not be real. Near or below the simulated amounts of F*, DFT's layers rebuild the face or react, so their saturation is unsure, and a real face may go on reacting.", "rev-vdW-DF2": {"°C": [100, 150, 200, 250, 300, 350, 400], "Mo in a cycle": [2100, 3100, 2000, 1200, 660, 260, 60], "Si in a cycle": [0, 0, 0, 0, 0.027, 0.18, 1.2], "Mo from the precursor alone": [2100, 3100, 2000, 1200, 660, 260, 58]}, "r²SCAN+rVV10": {"outcomes": {"50 to 100 °C": "no growth of MoSi2", "125 to 275 °C": "unlimited growth, off the film's composition", "300 to 400 °C": "no growth of MoSi2", "425 to 450 °C": "self-limited growth, off the film's composition", "475 °C": "self-limited growth, off the film's composition; a dose converts or removes nearly all of the main solid within reach, so the amounts may depend on that assumed depth", "500 to 650 °C": "self-limited growth; a dose converts or removes nearly all of the main solid within reach, so the amounts may depend on that assumed depth"}, "°C": [100, 150, 200, 250, 300, 350, 400], "Mo in a cycle": [0.06, 1.7, 11, 13, -0.018, -0.064, 0.13], "Si in a cycle": [0, 0, 0, 0, -0.031, -0.13, 0.027], "Mo from the precursor alone": [0.072, 1.7, 11, 13, 0, 0, 0], "still_changing_in_the_last_cycle": "100 °C", "earlier_cycles_that_did_grow_where_the_last_doesn't,_if_ten_or_more": {"400 °C": 16}, "at_100_°C_where_the_cycles_give_no_growth": {"left_on_each_nm2": {"F*": 17, "H*": 9.8, "SiF3*": 2.4, "MoCl2*": 1.1}, "most_limiting_step": "MoF6* → MoF6(g), in the dose and purge of MoF5. Its barrier on the bare face is 3.16 eV. Made ten times faster both ways, it raises the growth a few cycles later from 0.062 to 0.5, the most of 6 tried that pile up no residue. Over the last 20 of 200 more cycles the mean growth is 0.55 with that haste, and 0.071 without."}}, "optB88-vdW": {"outcomes": {"50 to 200 °C": "unlimited growth, off the film's composition", "225 °C": "unlimited growth, off the film's composition, with solid MoCl2 favoured", "250 to 400 °C": "unlimited growth, off the film's composition", "450 to 650 °C": "self-limited growth; a dose converts or removes nearly all of the main solid within reach, so the amounts may depend on that assumed depth"}, "°C": [100, 150, 200, 250, 300, 350, 400], "Mo in a cycle": [160, 760, 640, 310, 2.2, 0.97, 1.7], "Si in a cycle": [0, 0, 0, 0, 0.028, 0.18], "Mo from the precursor alone": [160, 760, 640, 310, 2.2, 0.59, 0.44], "where_the_layer_swings_from_cycle_to_cycle_so_that_the_last_ones'_mean_is_given": "425 to 450 °C"}, "RPBE": {"outcomes": {"50 to 400 °C": "no growth of MoSi2", "425 to 525 °C": "etching", "550 to 650 °C": "etching; a dose converts or removes nearly all of the main solid within reach, so the amounts may depend on that assumed depth"}, "°C": [100, 150, 200, 250, 300, 350, 400], "Mo in a cycle": [0, 0, 0, -0.011, 0, -0.0054, -0.14], "Si in a cycle": [0, -0.019, -0.025, -0.051, 0, -0.011, -0.29], "Mo from the precursor alone": [0, 0, 0, 0, 0, -0.01, "etches all within reach"], "still_changing_in_the_last_cycle": "150, 250 and 300 °C", "where_the_film_loses_almost_only_Si,_which_can't_last": "125 and 200 °C", "at_400_°C_where_the_cycles_give_no_growth": {"left_on_each_nm2": {"F*": 8.4, "MoCl*": 5.2, "MoF*": 0.13, "Cl*": 0.083}}}, "rev-vdW-DF2, if every adsorbate crowds every other": {"50 to 550 °C": "unlimited growth, off the film's composition", "575 °C": "unlimited growth; a dose converts or removes nearly all of the main solid within reach, so the amounts may depend on that assumed depth", "600 to 625 °C": "self-limited growth; a dose converts or removes nearly all of the main solid within reach, so the amounts may depend on that assumed depth", "650 °C": "etching; a dose converts or removes nearly all of the main solid within reach, so the amounts may depend on that assumed depth"}, "rev-vdW-DF2, if a metal atom can join or leave the film with one halogen, as at a kink": {"50 to 425 °C": "unlimited growth, off the film's composition", "450 to 500 °C": "unlimited growth; a dose converts or removes nearly all of the main solid within reach, so the amounts may depend on that assumed depth", "525 to 650 °C": "self-limited growth; a dose converts or removes nearly all of the main solid within reach, so the amounts may depend on that assumed depth"}}, "one_simulated_cycle": {"about": "Cycle 100 of rev-vdW-DF2's simulation at 50 °C, on each nm². Only the largest amounts are given.", "doses": [{"dose": "MoF5", "gases_given_off_less_taken_up": {"MoF6(g)": 160, "MoF5(g)": -120, "[MoF5]2(g)": -36, "[MoF5]3(g)": -0.33}, "left_after_its_purge": {"F*": 12, "H*": 9.8, "SiF3*": 1.9, "MoCl*": 1.8, "MoCl2*": 0.77, "Cl*": 0.28}, "change_in_solids": {"Mo(s)": 32}}, {"dose": "SiH3Cl", "gases_given_off_less_taken_up": {}, "left_after_its_purge": {"F*": 12, "H*": 9.8, "SiF3*": 1.9, "MoCl*": 1.8, "MoCl2*": 0.78, "Cl*": 0.28}, "change_in_solids": {}}], "atoms_still_piling_up_in_each_cycle": {"Mo": 0.0058}}, "simulated_window_up_to_400_°C": {"rev-vdW-DF2": "none", "r²SCAN+rVV10": "none", "optB88-vdW": "none", "RPBE": "none", "agreement": "No functional has one.", "rev-vdW-DF2, if every adsorbate crowds every other": "none", "rev-vdW-DF2, if a metal atom can join or leave the film with one halogen, as at a kink": "none"}}